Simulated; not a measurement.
{"formula": "Ba3Si4", "space_group": "P4_2/mnm", "property": "surface energy and band edges", "of": {"face": "(1 0 0)", "termination": "Si, with 3 Si at 1.69 Å, Ba at 2.01 Å and 4 Ba at 3.41 Å beneath it as cut"}, "method": {"name": "r²SCAN on a slab, with HSE06 for the band edges that are marked so", "program": "dft", "known_error": "In our tests on ten faces, ionisation energies were on average 0.4 eV off in HSE06 and 0.8 in r²SCAN, and up to 1.1 and 1.7 too low (MgO), and seven faces' affinities 0.3 and 0.4 eV off on average, and up to 0.9 and 1.2; the surface energy is untested."}, "notes": ["The band edges given are the crystal's own.", "The surface stress is rough: in our test on one face of a metal, it went from 0.8 to 1.9 N/m with the mesh and the thickness.", "The cut isn't flat, but goes round some atoms.", "The cut breaks 23.5 Ba–Si (3.34 to 3.79 Å) and 3.9 Ba–Ba (4.38 Å) bonds per nm², for the two new faces together.", "The slab is bare and stoichiometric. A learned potential (PET-OMat) chose its cut and starting positions, from which r²SCAN relaxed it, with its middle held. A reconstruction may have been missed."], "caution": "Some of these results are doubtful; see the notes after them.", "structure": {"cell": {"a": 8.585, "c": 11.909}, "sites": [["Ba", "4d", 0, 0.5, 0.25], ["Ba", "4e", 0, 0, 0.1689], ["Ba", "4f", 0.3368, 0.3368, 0], ["Si", "8i", 0.1027, 0.7003, 0], ["Si", "8j", 0.2006, 0.2006, 0.3546]], "relaxed_in": "r²SCAN", "starting_structure": "a calculated one from the Materials Project", "slab": {"atoms": 84, "thickness_A": 25.8, "surface_cell": {"a": 8.58, "b": 11.91, "gamma": 90.0}}}, "values": {"surface_energy_J_per_m2": 0.68, "ionisation_energy_eV": 3.78, "electron_affinity_eV": 3.68, "ionisation_energy_hse06_eV": 3.97, "electron_affinity_hse06_eV": 3.64, "work_function_eV": 3.53, "gap_at_face_eV": 0.0, "tensile_surface_stress_averaged_over_directions_N_per_m": 0.5, "outer_atoms_move_out_from_slab_middle_A": {"Si": -0.01}}, "ground_state": {"method": "r²SCAN", "program": "dft", "energy_above_hull_meV_per_atom": 0, "magnetic_order": "none"}, "notes_on_the_results": {"notes": ["Relaxing forms new Si–Si bonds of 2.39 Å.", "The face has states of its own at the Fermi level. Moments or a larger reconstruction could open a gap and lower the energy.", "In the slab's middle the Fermi level lies 0.1 eV above the crystal's gap. In a thick crystal, charge would pass between the face and the inside and bend the bands, so the ionisation energy and the affinity may be too high by about as much.", "HSE06 was run on a mesh that is coarse for a slab with no gap, so its band edges are less sure.", "Another cut of this face gives 0.75 J/m².", "The remaining notes are on the crystal's structure and ground state.", "In r²SCAN, a gap as narrow as this crystal's is often half the real one, or less."]}, "run_times": {"this_property": ["The learned potential PET-OMat, first guess at the structure, which DFT may not use (28 atoms): 9 s on 4 vCPUs (AMD EPYC).", "The learned potential PET-OMat, screening and relaxations of candidate slabs, 4 runs (at most 128 atoms): from 47 s (1 face) to 8.6 min (13 faces) on 16 vCPUs, summing to 13 min.", "r²SCAN relaxation in a fixed cell, 17 runs (cell with vacuum): from 22 s (28 atoms, 9 k-points, 6 steps) to 4.4 min (112 atoms, 15 k-points, 5 steps) on 16 vCPUs (AMD EPYC), summing to 29 min.", "r²SCAN single point, 23 runs: from 21 s (28 atoms, 294 k-points) to 5.8 min (112 atoms, 28 k-points, cell with vacuum) on 16 vCPUs (AMD EPYC), summing to 36 min.", "r²SCAN single point, 2 runs (28 atoms, 48 k-points): 24 to 28 s each on 4 vCPUs (AMD EPYC).", "r²SCAN single point with band energies, 2 runs (cell with vacuum): 4.1 min (84 atoms, 35 k-points, bands at 17 k-points) and 8.4 min (112 atoms, 28 k-points, bands at 14 k-points) on 16 vCPUs (AMD EPYC).", "r²SCAN single point with band energies (28 atoms, 32 k-points, bands at 1 k-point): 22 s on 4 vCPUs (AMD EPYC).", "HSE06 single point with band energies, 2 runs (28 atoms, 3×3×3 k-mesh): 41 s (bands at 1 k-point) and 58 s (bands at 5 k-points) on 32 vCPUs (AMD EPYC).", "HSE06 single point, 2 runs (56 atoms, 6 k-points, cell with vacuum): 19 to 23 min each on 32 vCPUs (AMD EPYC).", "HSE06 single point (56 atoms, 6 k-points, cell with vacuum): 52 min on 16 vCPUs (AMD EPYC).", "Together these used 61 vCPU-hours.", "These runs were for 6 cuts of its faces together."]}}